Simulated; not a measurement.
{"series": "Ions by the loss of dmp from Si(dmp)X3, in the gas", "what_changes": "the ligand X", "about": "These values are gathered from the members' own records, and the series may have further members that aren't given here. A pair of members is compared in the methods that have both. The methods disagree on it if two put it in opposite orders, each by more than any stated margin, and it's otherwise too close to tell if one is within that margin. Signs are counted likewise. A percentage is null where the mean size is within the margin. Agreement between methods doesn't show that they're right.", "quantities": [{"quantity": "the threshold at 0 K of dissociative attachment, with the electron on what is lost, in eV", "methods_and_checks": ["A threshold is the least energy that an electron has to bring for the parts at rest, with no barrier or resonance calculated, and a negative one means that the step gives out energy. Single points in PySCF, in a triple-zeta basis with diffuse functions (quadruple zeta for CCSD(T)), on ωB97X-D3(BJ) structures, with a shared spin–orbit shift and, unless the value is vertical, zero-point energy. A member may never have been made. Each ion has the lowest form that any start reached. Other isomers weren't searched for, and may lie lower. Thresholds of attachment aren't checked against measurements."], "members": [{"member": "e⁻ + SiH3(dmp) → SiH3 + dmp⁻ (X = H)", "ωB97M-V": 3.68, "PBE0-D3(BJ)": 3.63, "r²SCAN-D4": 3.44, "B2GP-PLYP-D3(BJ)": 3.66, "CCSD(T)": 3.59}, {"member": "e⁻ + SiMe3(dmp) → SiMe3 + dmp⁻ (X = Me)", "ωB97M-V": 3.86, "PBE0-D3(BJ)": 3.75, "r²SCAN-D4": 3.59, "B2GP-PLYP-D3(BJ)": 3.81}, {"member": "e⁻ + SiF3(dmp) → SiF3 + dmp⁻ (X = F)", "ωB97M-V": 4.46, "PBE0-D3(BJ)": 4.34, "r²SCAN-D4": 4.2, "B2GP-PLYP-D3(BJ)": 4.37}, {"member": "e⁻ + SiCl3(dmp) → SiCl3 + dmp⁻ (X = Cl)", "ωB97M-V": 4.0, "PBE0-D3(BJ)": 3.89, "r²SCAN-D4": 3.7, "B2GP-PLYP-D3(BJ)": 3.97}, {"member": "e⁻ + Si(OMe)3(dmp) → Si(OMe)3 + dmp⁻ (X = OMe, methoxo)", "ωB97M-V": 4.1, "PBE0-D3(BJ)": 3.95, "r²SCAN-D4": 3.78, "B2GP-PLYP-D3(BJ)": 4.02}], "agreement": {"margin": 0.05, "all methods": {"on_each_member's_sign": {"agree": 5, "disagree": 0}, "on_each_pair's_order": {"agree": 9, "disagree": 0, "too_close_to_tell": 1}}, "PBE0-D3(BJ) against ωB97M-V": {"on_each_member's_sign": {"agree": 5, "disagree": 0}, "on_each_pair's_order": {"agree": 10, "disagree": 0}, "mean_difference": -0.108, "mean_absolute_difference_as_percent_of_the_mean_size": 2.7, "mean_absolute_difference_in_changes_between_members_as_percent_of_their_mean_size": 11.7}, "r²SCAN-D4 against ωB97M-V": {"on_each_member's_sign": {"agree": 5, "disagree": 0}, "on_each_pair's_order": {"agree": 10, "disagree": 0}, "mean_difference": -0.278, "mean_absolute_difference_as_percent_of_the_mean_size": 6.9, "mean_absolute_difference_in_changes_between_members_as_percent_of_their_mean_size": 11.1}, "B2GP-PLYP-D3(BJ) against ωB97M-V": {"on_each_member's_sign": {"agree": 5, "disagree": 0}, "on_each_pair's_order": {"agree": 9, "disagree": 0, "too_close_to_tell": 1}, "mean_difference": -0.054, "mean_absolute_difference_as_percent_of_the_mean_size": 1.3, "mean_absolute_difference_in_changes_between_members_as_percent_of_their_mean_size": 10.6}}}, {"quantity": "the threshold at 0 K of dissociative ionisation, in eV", "methods_and_checks": ["A threshold is the least energy that an electron has to bring for the parts at rest, with no barrier or resonance calculated, and a negative one means that the step gives out energy. Single points in PySCF, in a triple-zeta basis with diffuse functions (quadruple zeta for CCSD(T)), on ωB97X-D3(BJ) structures, with a shared spin–orbit shift and, unless the value is vertical, zero-point energy. A member may never have been made. Each ion has the lowest form that any start reached. Other isomers weren't searched for, and may lie lower. The check that follows covers only the members that are marked as within it. On 16 measured thresholds of dissociative ionisation (of halomethanes, three hydrides and three carbonyls), ωB97M-V is off by a mean of 0.25 eV (2.1%), which passes the limit of 3% that was set beforehand, as do its trends."], "members": [{"member": "e⁻ + SiH3(dmp) → SiH3⁺ + dmp + 2 e⁻ (X = H)", "ωB97M-V": 11.7, "PBE0-D3(BJ)": 11.74, "r²SCAN-D4": 11.65, "B2GP-PLYP-D3(BJ)": 11.62, "CCSD(T)": 11.75}, {"member": "e⁻ + SiMe3(dmp) → SiMe3⁺ + dmp + 2 e⁻ (X = Me)", "ωB97M-V": 9.95, "PBE0-D3(BJ)": 9.87, "r²SCAN-D4": 9.76, "B2GP-PLYP-D3(BJ)": 9.92}, {"member": "e⁻ + SiF3(dmp) → SiF3⁺ + dmp + 2 e⁻ (X = F)", "ωB97M-V": 13.5, "PBE0-D3(BJ)": 13.46, "r²SCAN-D4": 13.32, "B2GP-PLYP-D3(BJ)": 13.42}, {"member": "e⁻ + SiCl3(dmp) → SiCl3⁺ + dmp + 2 e⁻ (X = Cl)", "ωB97M-V": 11.79, "PBE0-D3(BJ)": 11.73, "r²SCAN-D4": 11.54, "B2GP-PLYP-D3(BJ)": 11.74}, {"member": "e⁻ + Si(OMe)3(dmp) → Si(OMe)3⁺ + dmp + 2 e⁻ (X = OMe, methoxo)", "ωB97M-V": 10.09, "PBE0-D3(BJ)": 10.01, "r²SCAN-D4": 9.87, "B2GP-PLYP-D3(BJ)": 9.94}], "agreement": {"margin": 0.05, "all methods": {"on_each_member's_sign": {"agree": 5, "disagree": 0}, "on_each_pair's_order": {"agree": 8, "disagree": 1, "too_close_to_tell": 1}}, "PBE0-D3(BJ) against ωB97M-V": {"on_each_member's_sign": {"agree": 5, "disagree": 0}, "on_each_pair's_order": {"agree": 9, "disagree": 0, "too_close_to_tell": 1}, "mean_difference": -0.044, "mean_absolute_difference_as_percent_of_the_mean_size": 0.5, "mean_absolute_difference_in_changes_between_members_as_percent_of_their_mean_size": 3.2}, "r²SCAN-D4 against ωB97M-V": {"on_each_member's_sign": {"agree": 5, "disagree": 0}, "on_each_pair's_order": {"agree": 9, "disagree": 1}, "mean_difference": -0.178, "mean_absolute_difference_as_percent_of_the_mean_size": 1.6, "mean_absolute_difference_in_changes_between_members_as_percent_of_their_mean_size": 5.0}, "B2GP-PLYP-D3(BJ) against ωB97M-V": {"on_each_member's_sign": {"agree": 5, "disagree": 0}, "on_each_pair's_order": {"agree": 9, "disagree": 0, "too_close_to_tell": 1}, "mean_difference": -0.078, "mean_absolute_difference_as_percent_of_the_mean_size": 0.7, "mean_absolute_difference_in_changes_between_members_as_percent_of_their_mean_size": 3.1}}}, {"quantity": "the threshold at 0 K of dissociative attachment, with the electron on what remains, in eV", "methods_and_checks": ["A threshold is the least energy that an electron has to bring for the parts at rest, with no barrier or resonance calculated, and a negative one means that the step gives out energy. Single points in PySCF, in a triple-zeta basis with diffuse functions (quadruple zeta for CCSD(T)), on ωB97X-D3(BJ) structures, with a shared spin–orbit shift and, unless the value is vertical, zero-point energy. A member may never have been made. Each ion has the lowest form that any start reached. Other isomers weren't searched for, and may lie lower. Thresholds of attachment aren't checked against measurements."], "members": [{"member": "e⁻ + SiH3(dmp) → SiH3⁻ + dmp (X = H)", "ωB97M-V": 2.28, "PBE0-D3(BJ)": 2.2, "r²SCAN-D4": 2.04, "B2GP-PLYP-D3(BJ)": 2.36, "CCSD(T)": 2.29}, {"member": "e⁻ + SiMe3(dmp) → SiMe3⁻ + dmp (X = Me)", "ωB97M-V": 2.98, "PBE0-D3(BJ)": 2.92, "r²SCAN-D4": 2.78, "B2GP-PLYP-D3(BJ)": 2.98}, {"member": "e⁻ + SiF3(dmp) → SiF3⁻ + dmp (X = F)", "ωB97M-V": 1.95, "PBE0-D3(BJ)": 1.93, "r²SCAN-D4": 1.91, "B2GP-PLYP-D3(BJ)": 2.0}, {"member": "e⁻ + SiCl3(dmp) → SiCl3⁻ + dmp (X = Cl)", "ωB97M-V": 1.01, "PBE0-D3(BJ)": 0.98, "r²SCAN-D4": 0.88, "B2GP-PLYP-D3(BJ)": 1.06}, {"member": "e⁻ + Si(OMe)3(dmp) → Si(OMe)3⁻ + dmp (X = OMe, methoxo)", "ωB97M-V": 2.61, "PBE0-D3(BJ)": 2.54, "r²SCAN-D4": 2.43, "B2GP-PLYP-D3(BJ)": 2.66}], "agreement": {"margin": 0.05, "all methods": {"on_each_member's_sign": {"agree": 5, "disagree": 0}, "on_each_pair's_order": {"agree": 10, "disagree": 0}}, "PBE0-D3(BJ) against ωB97M-V": {"on_each_member's_sign": {"agree": 5, "disagree": 0}, "on_each_pair's_order": {"agree": 10, "disagree": 0}, "mean_difference": -0.052, "mean_absolute_difference_as_percent_of_the_mean_size": 2.4, "mean_absolute_difference_in_changes_between_members_as_percent_of_their_mean_size": 3.5}, "r²SCAN-D4 against ωB97M-V": {"on_each_member's_sign": {"agree": 5, "disagree": 0}, "on_each_pair's_order": {"agree": 10, "disagree": 0}, "mean_difference": -0.158, "mean_absolute_difference_as_percent_of_the_mean_size": 7.3, "mean_absolute_difference_in_changes_between_members_as_percent_of_their_mean_size": 10.2}, "B2GP-PLYP-D3(BJ) against ωB97M-V": {"on_each_member's_sign": {"agree": 5, "disagree": 0}, "on_each_pair's_order": {"agree": 10, "disagree": 0}, "mean_difference": 0.046, "mean_absolute_difference_as_percent_of_the_mean_size": 2.1, "mean_absolute_difference_in_changes_between_members_as_percent_of_their_mean_size": 3.5}}}]}